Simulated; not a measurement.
{"formula": "CsNa2CuCl4", "space_group": "Cmcm", "property": "electric field gradients and quadrupole couplings", "method": {"name": "r²SCAN+rVV10", "program": "dft", "known_error": "In our tests on 74 crystals, 83 quadrupole couplings of various elements lay typically 10% from the measured ones, and within 25% four times in five, though small ones can be far off."}, "notes": ["The gradients are for atoms at rest. Vzz is the tensor's principal value of largest size. A coupling is the size of eQVzz/h, for the isotope's tabulated quadrupole moment Q (Stone, IAEA, INDC(NDS)-0833, 2021). A site's number counts its element's sites in the structure's order.", "The remaining notes are on the crystal's structure and ground state.", "r²SCAN binds monovalent Cu in halides too weakly against divalent Cu and the metal, by 0.3 to 0.5 eV for each Cu atom in our tests against measurement. So it makes the real CuCl, CuBr and CuI unstable, and halides with less Cu too stable.", "r²SCAN+rVV10 puts Cu's and Ag's filled d levels too high, so such a compound's gap is typically 1 to 2 eV too narrow, and can close."], "caution": "Some of these results are doubtful; see the notes after them.", "values": {"sites": {"Cs": {"Vzz_1e21_V_per_m2": 5.84, "asymmetry": 0.53, "isotope": "133Cs", "quadrupole_coupling_size_MHz": 0.484, "highest_NQR_line_MHz": 0.101}, "Na": {"Vzz_1e21_V_per_m2": 0.32, "asymmetry": 0.16, "isotope": "23Na", "quadrupole_coupling_size_MHz": 0.816, "highest_NQR_line_MHz": 0.41}, "Cu": {"Vzz_1e21_V_per_m2": -2.39, "asymmetry": 0.8, "Vzz_axis": "along c", "isotope": "63Cu", "quadrupole_coupling_size_MHz": 12.7, "highest_NQR_line_MHz": 6.99}, "Cl1": {"Vzz_1e21_V_per_m2": 1.3, "asymmetry": 0.99, "isotope": "35Cl", "quadrupole_coupling_size_MHz": 2.56, "highest_NQR_line_MHz": 1.48}, "Cl2": {"Vzz_1e21_V_per_m2": 7.35, "asymmetry": 0.32, "isotope": "35Cl", "quadrupole_coupling_size_MHz": 14.5, "highest_NQR_line_MHz": 7.38}, "Cl3": {"Vzz_1e21_V_per_m2": 6.84, "asymmetry": 0.17, "isotope": "35Cl", "quadrupole_coupling_size_MHz": 13.5, "highest_NQR_line_MHz": 6.78}}}, "structure": {"cell": {"a": 4.043, "b": 14.145, "c": 13.922}, "sites": [["Cs", "4c", 0, 0.1059, 0.25], ["Na", "8f", 0, 0.3716, 0.0499], ["Cu", "4c", 0, 0.8299, 0.25], ["Cl", "4a", 0, 0, 0], ["Cl", "4c", 0, 0.4145, 0.25], ["Cl", "8f", 0, 0.2551, 0.6099]], "relaxed_in": "r²SCAN+rVV10", "starting_structure": "a calculated one from the Alexandria database"}, "ground_state": {"method": "r²SCAN+rVV10", "program": "dft", "energy_above_hull_meV_per_atom": 30, "magnetic_order": "none"}, "notes_on_the_results": {"notes": ["By Löwdin's projections, Cu's d orbitals hold 9.89 electrons, and dxy + dx²−y² − (dxz + dyz)/2 − dz² is 0.00, with z along the axis of Vzz. These counts move charge from anions to cations, so they compare only between sites with like neighbours, and to about 0.03 electron. A positive imbalance makes Vzz more positive, but uneven p orbitals, which aren't counted, often outweigh it.", "Where the asymmetry is near 1, Vzz's sign and axis say little."]}, "run_times": {"this_property": ["r²SCAN+rVV10 single point with electric field gradients (16 atoms, 96 k-points): 65 s on 4 vCPUs (Intel Xeon).", "r²SCAN+rVV10 single point (16 atoms, 96 k-points): 72 s on 4 vCPUs (Intel Xeon).", "Together these used 9.1 vCPU-minutes."]}}